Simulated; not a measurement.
{"formula": "LiAgHfSe3", "space_group": "P2_1/m", "property": "relaxed structure and formation energy", "method": {"name": "r²SCAN", "program": "dft", "known_error": "On compounds other than oxides and halides in our tests, it missed measured formation enthalpies by 0.06 eV per atom and volumes by 1.6% on average. Its competing phases and elements may have used any of our builds. Put on one zero, their energies agreed within 0.13 meV per atom in nine of ten, but about one magnetic run in fifty ended in another state."}, "notes": ["A learned potential took the relaxation's first steps, and DFT finished it. No distortion of lower symmetry was looked for, except any that an order of spins or orbitals brings, so the crystal may be unstable against one.", "The values with spin–orbit coupling rest on a further run, with no atom moved. All the others leave it out.", "The hull is built from a list of measured and predicted phases of these elements, in the same method. Most of those were relaxed by a learned potential and then loosely by DFT, which in a few left the potential's cell as it was.", "In our tests the cohesive energies of 22 transition metals missed by 0.4 eV per atom on average, and a compound carries its elements' errors in proportion.", "A label such as Se1 counts that element's sites, in the structure's order.", "The formation energy is relative to bcc Li, fcc Ag, hcp Hf and trigonal Se.", "Our list of phases has no other structure of this formula, so none was compared.", "r²SCAN puts Cu's and Ag's filled d levels too high, so such a compound's gap is typically 0.6 to 1.1 eV too narrow, and can close."], "structure": {"cell": {"a": 8.063, "b": 3.836, "c": 9.074, "beta": 101.39}, "sites": [["Li", "2e", 0.1392, 0.25, 0.1408], ["Ag", "2e", 0.446, 0.25, 0.8911], ["Hf", "2e", 0.8194, 0.25, 0.3417], ["Se", "2e", 0.383, 0.25, 0.6057], ["Se", "2e", 0.7792, 0.25, 0.0403], ["Se", "2e", 0.9347, 0.25, 0.6521]], "relaxed_in": "r²SCAN", "before_relaxation": {"source": "a calculated one from the Open Quantum Materials Database", "space_group": "P2_1/m", "cell": {"a": 7.92, "b": 3.831, "c": 9.151, "beta": 101.65}, "sites": [["Li", "2e", 0.1453, 0.25, 0.1495], ["Ag", "2e", 0.4356, 0.25, 0.8903], ["Hf", "2e", 0.8186, 0.25, 0.3384], ["Se", "2e", 0.3887, 0.25, 0.6067], ["Se", "2e", 0.7854, 0.25, 0.0381], ["Se", "2e", 0.9289, 0.25, 0.6495]]}}, "values": {"formation_energy_eV_per_atom": -1.127, "energy_above_hull_meV_per_atom": 59, "cohesive_energy_eV_per_atom": 4.19, "band_gap_eV": 1.36, "gap_is_direct": false, "least_direct_gap_eV": 1.37, "density_g_per_cm3": 6.4, "volume_Å3_per_atom": 22.93, "magnetic_order": "none", "formation_energy_with_spin_orbit_eV_per_atom": -1.125, "band_gap_with_spin_orbit_eV": 1.31, "least_direct_gap_with_spin_orbit_eV": 1.32, "dimensions_of_bonding": 3, "is_polar": false, "nearest_neighbours_Å": {"Ag–Se": 2.54, "Hf–Se": 2.62, "Li–Se": 2.69}, "neighbours": {"Li": "5 Se (2 at 2.69, 2 at 2.83 and 1 at 2.87 Å) [LiSe₅ square pyramid]", "Ag": "4 Se (1 at 2.54, 1 at 2.76 and 2 at 2.79 Å), 2 Ag at 2.77 Å and 2 Hf at 3.31 Å", "Hf": "6 Se at 2.62 to 2.79 Å and 2 Ag at 3.31 Å [HfSe₆ octahedron, angles 83 to 103°]", "Se1": "1 Ag at 2.54 Å and 2 Hf at 2.62 Å", "Se2": "1 Hf at 2.69 Å, 3 Li (2 at 2.69 and 1 at 2.87 Å) and 3 Ag (1 at 2.76 and 2 at 2.79 Å)", "Se3": "3 Hf (2 at 2.75 and 1 at 2.79 Å) and 2 Li at 2.83 Å"}, "shortest_distances_of_other_pairs_Å": {"Li–Hf": 3.44, "Li–Li": 3.6, "Li–Ag": 3.67, "Hf–Hf": 3.84}, "lowest_mixture_of_other_formulas": [{"formula": "Li2HfSe3", "space_group": "C2/m", "share_of_atoms": 0.5, "formation_energy_eV_per_atom": -1.529, "structure_is_from": "Alexandria"}, {"formula": "Ag2Se", "space_group": "P2_12_12_1", "share_of_atoms": 0.25, "formation_energy_eV_per_atom": -0.132, "structure_is_from": "the Materials Project"}, {"formula": "HfSe2", "space_group": "P-3m1", "share_of_atoms": 0.25, "formation_energy_eV_per_atom": -1.554, "structure_is_from": "the Materials Project"}], "energy_above_that_mixture_meV_per_atom": 59}, "notes_on_the_results": {"notes": ["Through its 5 Se, Li shares a face with 1 Hf, edges with 4 Li and 1 Ag, and corners with 7 Ag and 6 Hf. Through its 4 Se, Ag shares edges with 1 Li, 2 Ag and 2 Hf, and corners with 7 Li, 2 Ag (Ag–Se–Ag 87°) and 1 Hf. Through its 6 Se, Hf shares a face with 1 Li, edges with 2 Ag and 4 Hf, and corners with 6 Li and 1 Ag.", "No moments survive from a start with parallel spins.", "The band gap is indirect, from Γ to the zone-boundary point k = (0, 0, 0.5). The least direct gap lies at Γ. Here k is in the reciprocal axes of the conventional cell."]}, "run_times": {"relaxation_and_ground_state": ["The learned potential PET-MAD, first guess at the structure, which DFT may not use (12 atoms): 12 s on 4 vCPUs (AMD EPYC).", "r²SCAN single point, 3 runs (12 atoms): from 12 s (30 k-points) to 35 s (150 k-points) on 4 vCPUs (Intel Xeon), summing to 79 s.", "r²SCAN relaxation (12 atoms, 36 k-points, 8 steps): 41 s on 4 vCPUs (Intel Xeon).", "r²SCAN single point with band energies (12 atoms, 36 k-points, bands at 86 k-points): 11 s on 16 vCPUs (Intel Xeon).", "r²SCAN single point with band energies (12 atoms, 36 k-points, bands at 11 k-points): 19 s on 4 vCPUs (Intel Xeon).", "r²SCAN+SOC single point with band energies (12 atoms, 30 k-points, bands at 13 k-points): 11 s on 16 vCPUs (Intel Xeon).", "Together these used 16 vCPU-minutes."]}}